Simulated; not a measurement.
{"formula": "Ag2ZnZr2F14", "space_group": "C2/m", "property": "band gap and magnetic moments under pressure", "method": {"name": "r²SCAN, from cells of slightly less and more volume with the shape and atoms relaxed, at 0 K", "program": "dft", "known_error": "In our tests of r²SCAN on nine mostly stiff crystals without moments, the gap's dE/d ln V was on average 1.0 eV from the measured one and its dE/dP 7 meV per GPa, though a soft crystal's error per GPa can be many times that, and those tests say nothing of a magnet's slopes."}, "notes": ["The remaining notes are on the crystal's structure and ground state.", "A crystal with this formula and space group has been made, but this one began from another, predicted structure, and needn't have the same arrangement of atoms.", "r²SCAN can choose the wrong magnetic order, or give one to a crystal that really has none."], "caution": "Some of these results are doubtful; see the notes after them.", "structure": {"cell": {"a": 9.022, "b": 6.643, "c": 9.157, "beta": 91}, "sites": [["Ag", "4i", 0.1915, 0, 0.3881], ["Zn", "2a", 0, 0, 0], ["Zr", "4i", 0.392, 0, 0.7947], ["F", "2b", 0, 0.5, 0], ["F", "2c", 0, 0, 0.5], ["F", "4i", 0.1926, 0, 0.8866], ["F", "4i", 0.4011, 0, 0.2872], ["F", "8j", 0.0846, 0.202, 0.1428], ["F", "8j", 0.1835, 0.32, 0.3796]], "relaxed_in": "r²SCAN", "starting_structure": "a calculated one from the Alexandria database"}, "values": {"gap_slope_with_pressure_meV_per_GPa": null, "gap_slope_with_log_volume_eV": null, "least_direct_gap_slope_with_log_volume_eV": null, "log_moment_slope_with_log_volume": null, "hydrostatic_bulk_modulus_GPa": null}, "ground_state": {"method": "r²SCAN", "program": "dft", "energy_above_hull_meV_per_atom": 7, "band_gap_eV": 1.09, "magnetic_order": "antiferromagnetic"}, "notes_on_the_results": {"notes": ["Under pressure the structure rearranges, with atoms moving by up to 0.25 Å, so the numbers that follow may be far off, and don't count as results. With 2% less and more volume (steps of 0.02 in ln V), and the shape and atoms relaxed, in the same magnetic order, the pressure changes by +0.92 and −1.51 GPa, which is a bulk modulus of 60.7 GPa. Each 1% of volume changes a by 0.55%, b by 0.22% and c by 0.23%, and the angles too. The r²SCAN gap changes by +12 meV when squeezed and by +4 meV when stretched. Those make no single slope. The squeezed side alone gives a dE/d ln V of −0.59 eV and the stretched side 0.19, and neither counts as a result. The least direct gap changes by −11 meV when squeezed and by −1 meV when stretched. Those make no single slope. The squeezed side alone gives a dE/d ln V of 0.57 eV and the stretched side −0.05, and neither counts as a result. The integral of the spin density's size, which is 0.08 μB per atom, changes by −0.39% when squeezed and by +0.71% when stretched, so d ln m/d ln V is 0.27.", "Its elastic constants didn't settle whether the structure is mechanically stable, and these results are for it with its symmetry kept.", "The remaining notes are on the crystal's structure and ground state.", "Without a U, the gap in r²SCAN of a compound with moments on an open d shell can be several times too narrow."]}, "run_times": {"this_property": ["r²SCAN relaxation in a fixed cell, 11 runs (38 atoms, 72 k-points, spin-polarised): from 59 s (1 step) to 5.2 min (8 steps) on 16 vCPUs (AMD EPYC), summing to 31 min.", "r²SCAN single point with band energies, 3 runs (38 atoms, 72 k-points, spin-polarised): from 49 s (bands at 35 k-points) to 96 s (bands at 21 k-points) on 16 vCPUs, summing to 3.5 min.", "Together these used 9.1 vCPU-hours."]}}